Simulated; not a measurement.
{"formula": "YTiSi", "space_group": "P4/nmm", "property": "phonon-limited electrical resistivity", "method": {"name": "An attempt at harmonic phonons and their coupling to each spin's electrons by linear response in PBEsol, without spin–orbit coupling", "program": "dft", "known_error": "It leaves out magnons and disorder of the spins, and in our tests it gave 0.24 to 0.79 times the measured resistivities of seven magnets that are ordered at 300 K, and Fe's current a polarisation of 21%, against 77% measured in a film (arXiv:2412.20531)."}, "notes": ["It's in PBEsol since the DFT code's linear response in r²SCAN doesn't take magnets.", "The remaining notes are on the crystal's structure and ground state.", "r²SCAN can give a metal moments that are too large, or that the real one lacks, and can choose the wrong order."], "values": {"resistivity_300K_microohm_cm": null}, "structure": {"origin_choice": 2, "cell": {"a": 4.021, "c": 7.678}, "sites": [["Y", "2c", 0.25, 0.25, 0.3485], ["Ti", "2a", 0.75, 0.25, 0], ["Si", "2c", 0.25, 0.25, 0.7644]], "relaxed_in": "r²SCAN", "starting_structure": "a calculated one from the Materials Project"}, "ground_state": {"method": "r²SCAN", "program": "dft", "energy_above_hull_meV_per_atom": 0, "magnetic_order": "ferromagnetic"}, "notes_on_the_results": {"notes": ["No value is given. PBEsol loses its moments, so the response would be of another state than the ground state's. Either state may be the real one."]}, "run_times": {"this_property": ["PBEsol single point, 3 runs (6 atoms): from 8 s (64 k-points, spin-polarised) to 26 s (810 k-points, spin-polarised) on 4 vCPUs (AMD EPYC), summing to 43 s.", "PBEsol relaxation (6 atoms, 294 k-points, spin-polarised, 6 steps): 27 s on 4 vCPUs (AMD EPYC).", "Together these used 4.7 vCPU-minutes."]}}